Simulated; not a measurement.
{"formula": "Sr5Mg4In4", "space_group": "I4/m", "property": "electric field gradients and quadrupole couplings", "method": {"name": "r²SCAN", "program": "dft", "known_error": "These runs use the DFT code's usual PAW data, as the ground state did."}, "notes": ["The gradients are for atoms at rest. Vzz is the tensor's principal value of largest size. A coupling is the size of eQVzz/h, for the isotope's tabulated quadrupole moment Q (Stone, IAEA, INDC(NDS)-0833, 2021). A site's number counts its element's sites in the structure's order.", "Spin–orbit coupling is left out, which can move the gradients at and beside In. In our tests it moved some heavy elements' by next to nothing, and Bi's in Bi₂Se₃ by over half.", "The gradients are those of the magnetic state, whose order, uneven filling of the orbitals or slight distortion can give a site a gradient or an asymmetry that the structure's symmetry forbids. Where it makes a site's atoms differ, the largest is given. An NQR line leaves out the hyperfine field of that order, which would split it."], "caution": "Some of these results are doubtful; see the notes after them.", "values": {"sites": {"Sr1": {"Vzz_1e21_V_per_m2": 4.12, "asymmetry": 0.0, "isotope": "87Sr", "quadrupole_coupling_size_MHz": 30.4, "highest_NQR_line_MHz": 5.06}, "Sr2": {"Vzz_1e21_V_per_m2": 3.52, "asymmetry": 0.22, "isotope": "87Sr", "quadrupole_coupling_size_MHz": 25.9, "highest_NQR_line_MHz": 4.3}, "Mg": {"Vzz_1e21_V_per_m2": 1.17, "asymmetry": 0.03, "isotope": "25Mg", "quadrupole_coupling_size_MHz": 5.62, "highest_NQR_line_MHz": 1.69}, "In": {"Vzz_1e21_V_per_m2": 4.79, "asymmetry": 0.52, "Vzz_axis": "at right angles to c", "isotope": "115In", "quadrupole_coupling_size_MHz": 89.5, "highest_NQR_line_MHz": 14.6}}}, "structure": {"cell": {"a": 13.101, "c": 4.889}, "sites": [["Sr", "2a", 0, 0, 0], ["Sr", "8h", 0.295, 0.3638, 0], ["Mg", "8h", 0.1039, 0.568, 0], ["In", "8h", 0.0502, 0.2637, 0]], "relaxed_in": "r²SCAN", "starting_structure": "a calculated one from the Alexandria database"}, "ground_state": {"method": "r²SCAN", "program": "dft", "energy_above_hull_meV_per_atom": 37, "magnetic_order": "ferrimagnetic"}, "notes_on_the_results": {"notes": ["By Löwdin's projections in the DFT code, In's p orbital along the axis of Vzz holds 1.00 electrons, and the two across it 1.01 each on average. These counts move charge from anions to cations, so they compare only between sites with like neighbours, and to about 0.03 electron. In our tests an imbalance of under 0.2 electron followed the gradient poorly.", "At Sr1, Sr2 and Mg, a coarser mesh of k-points may change the gradient by up to a quarter, or by 0.04 × 10²¹ V/m² where it is small.", "The remaining notes are on the crystal's structure and ground state.", "DFT often gives a metal weak moments that the real one lacks, so this one's may not be real."]}, "run_times": {"this_property": ["r²SCAN single point with electric field gradients (13 atoms, 648 k-points, spin-polarised): 2.3 min on 16 vCPUs (Intel Xeon).", "r²SCAN single point with electric field gradients on a coarser k-mesh as a check (13 atoms, 320 k-points, spin-polarised): 65 s on 16 vCPUs (Intel Xeon).", "r²SCAN single point, 2 runs (13 atoms, 320 k-points, spin-polarised): 73 to 83 s each on 16 vCPUs (AMD EPYC).", "Together these used 95 vCPU-minutes."]}}